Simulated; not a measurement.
{"formula": "Gd3Ga2", "space_group": "I4/mcm", "property": "orbital make-up of the electronic states", "method": {"name": "r²SCAN, with Löwdin's projections of the states", "program": "our DFT code", "known_error": "In our tests on 61 crystals, our DFT code and VASP agreed within 0.05 eV on a centre and 1 point on a share nine times in ten, but another choice of orbitals often changes a share by 10 to 60% of itself, and typically moves a centre by 0.1 eV, or by 0.3 for an early metal's d and 0.7 for a metal's p."}, "notes": ["Our DFT code projects the states on free atoms' orbitals, made orthogonal by Löwdin's method, and our own script averages over energy, so counts and shares are approximate.", "A shell's centre is the mean energy of the middle 80% of its filled states, over all its element's atoms, and its marks are the means around their 10% and 90% points. Its count includes its share of the bonds, so a formally empty shell has one too.", "r²SCAN puts Gd's filled 4f states about 3 eV too high, and its empty ones too low.", "Energies are from the Fermi level, and states are counted down to −12 eV, or −17 for Gd 5d, Ga 4s and Ga 4p. A shell may have gaps between its marks, so its centre is a mean and needn't be a level. Weight in a distant band can pull a mark far out, and the centre too.", "Densities of states are of both spins, and are converged to about 5%, except beside narrow peaks and in dips. Those at the Fermi level are averaged over about 0.1 eV, so beside a steep edge they take in its tail.", "The rest of the states lies in shells that aren't named, such as most elements' outer s, or in no orbital, as between the atoms. Most metals' empty p shells aren't projected on, so their neighbours' counts and shares take in part of that weight.", "The d shell of Gd is wide enough to take in part of the neighbours' states, so its weight in the filled states and at the Fermi level can be too high.", "These states are calculated without spin–orbit coupling, which would split Gd 4f.", "The remaining notes are on the crystal's structure and ground state.", "A real form can lie above another if it is made at high pressure or temperature. DFT can also misrank two forms, as r²SCAN puts rutile above anatase, and hcp Co above bcc.", "r²SCAN can choose the wrong magnetic order in a metal."], "structure": {"cell": {"a": 11.737, "c": 15.039}, "sites": [["Gd", "8g", 0, 0.5, 0.1494], ["Gd", "8h", 0.1652, 0.6652, 0], ["Gd", "32m", 0.0686, 0.202, 0.1346], ["Ga", "4a", 0, 0, 0.25], ["Ga", "4c", 0, 0, 0], ["Ga", "8h", 0.3852, 0.8852, 0], ["Ga", "16l", 0.1784, 0.6784, 0.2021]], "relaxed_in": "r²SCAN", "starting_structure": "a calculated one from the Open Quantum Materials Database"}, "values": {"filled_shells": {"Gd 5d": {"electrons_per_atom": 2.0, "centre_eV": -1.51, "lower_mark_eV": -5.3, "upper_mark_eV": -0.3}, "Gd 4f": {"electrons_per_atom": 7.0, "centre_eV": -5.33, "lower_mark_eV": -5.4, "upper_mark_eV": -5.3}, "Ga 4s": {"electrons_per_atom": 1.2, "centre_eV": -5.9, "lower_mark_eV": -7.1, "upper_mark_eV": -3.8}, "Ga 4p": {"electrons_per_atom": 2.4, "centre_eV": -1.31, "lower_mark_eV": -3.4, "upper_mark_eV": -0.3}}, "states_at_the_fermi_level_per_eV_per_atom": 0.47, "mean_states_per_eV_per_atom_in_ranges_from_the_fermi_level": {"−1.5 to 0 eV": 1.0, "−0.3 to 0 eV": 0.81, "0 to 0.3 eV": 0.6, "0 to 1.5 eV": 0.78}, "shares_at_the_fermi_level_percent": {"Gd 5d": 65, "Ga 4p": 27, "Gd 4f": 3, "Ga 4s": 1, "the rest": 5}, "states_at_the_fermi_level_per_eV_per_atom_of_its_element": {"Gd 5d": 0.5, "Gd 4f": 0.023, "Ga 4s": 0.008, "Ga 4p": 0.32}}, "ground_state": {"method": "r²SCAN", "program": "our DFT code", "energy_above_hull_meV_per_atom": 14, "magnetic_order": "antiferromagnetic"}, "notes_on_the_results": {"notes": ["Within 1.5 eV of the Fermi level the density of states, per eV and atom and averaged over about 0.1 eV, is highest (2.41) at the upper end of that range. Within 1.5 eV of the Fermi level it is lowest (0.44) at +0.40 eV.", "The remaining notes are on the crystal's structure and ground state.", "The crystal lies 14 meV per atom above another structure of this formula, one built by analogy with a form of Ce₃Ga₂, in space group P4_2/mnm."]}, "run_times": {"this_property": ["Our DFT code, r²SCAN single point with density of states (80 atoms, 3×3×3 k-mesh, 180-point k-mesh for the density of states, spin-polarised): 34 min on 16 vCPUs (Intel Xeon)."]}}